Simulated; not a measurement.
{"formula": "Ba3Ga3TaSi2O14", "space_group": "P321", "property": "electronic permittivity and Born charges", "method": {"name": "HSE06 perturbation theory, with the ions held, on the structure from r²SCAN", "program": "dft", "known_error": "In our tests of HSE06 on 19 crystals without moments, the electronic permittivity was typically 2% from the measured one, and at worst 35% too low."}, "notes": ["Those differ slightly, which adds to the error of any difference between the runs, and can by itself fail a check.", "The indices and the reflectance, at normal incidence, hold well below the gap and above the vibrations, and the polarisability is by Clausius and Mossotti's relation. A single permittivity is a mean over directions, and the single index and the reflectance follow from the mean electronic permittivity. The principal indices are listed lowest first, and the birefringence is their spread.", "Tensors have x along a and y in the plane of a and b, and a Born tensor is that of the atom at its site's listed position, with a row for each direction of the field. An element's sites are numbered in the structure's order.", "The structure's stability wasn't tested in HSE06.", "The values leave out spin–orbit coupling.", "The remaining notes are on the crystal's structure and ground state.", "In a wide-gap oxide of Ti, V, Nb, Ta, Mo or W, the gap in r²SCAN is typically 0 to 15% below the measured edge of absorption, by our tests."], "caution": "Some of these results are doubtful; see the notes after them.", "structure": {"cell": {"a": 8.538, "c": 5.195}, "sites": [["Ba", "3e", 0.4311, 0, 0], ["Ga", "3f", 0.7441, 0, 0.5], ["Ta", "1a", 0, 0, 0], ["Si", "2d", "1/3", "2/3", 0.4808], ["O", "2d", "1/3", "2/3", 0.7878], ["O", "6g", 0.1074, 0.2171, 0.7741], ["O", "6g", 0.176, 0.7014, 0.3553]], "relaxed_in": "r²SCAN", "starting_structure": "a measured one from the Crystallography Open Database"}, "values": {"electronic_permittivity": 3.18, "refractive_index": 1.78, "principal_refractive_indices": [1.77, 1.77, 1.808], "birefringence": 0.037, "reflectance_below_the_gap": 0.079, "electronic_polarisability_Å3_per_formula_unit": 32.9, "electronic_permittivity_tensor": [[3.13, 0, 0], [0, 3.13, 0], [0, 0, 3.27]], "born_charges_e": [{"site": "Ba", "mean": 2.7, "tensor": [[2.93, 0, 0], [0, 2.71, -0.04], [0, -0.07, 2.45]]}, {"site": "Ga", "mean": 3.02, "tensor": [[3.17, 0, 0], [0, 2.59, 0.26], [0, -0.29, 3.31]]}, {"site": "Ta", "mean": 6.1, "tensor": [[5.61, 0, 0], [0, 5.61, 0], [0, 0, 7.08]]}, {"site": "Si", "mean": 3.16, "tensor": [[3.2, -0.01, 0], [0.01, 3.2, 0], [0, 0, 3.07]]}, {"site": "O1", "mean": -1.93, "tensor": [[-1.78, 0.03, 0], [-0.03, -1.78, 0], [0, 0, -2.24]]}, {"site": "O2", "mean": -2.26, "tensor": [[-1.58, 0, 0.42], [-0.03, -2.6, 0.89], [0.45, 0.97, -2.62]]}, {"site": "O3", "mean": -2.02, "tensor": [[-2.78, 0.26, -0.12], [0.3, -1.57, -0.09], [-0.1, -0.09, -1.72]]}]}, "ground_state": {"method": "r²SCAN", "program": "dft", "energy_above_hull_meV_per_atom": 0, "magnetic_order": "none"}, "notes_on_the_results": {"notes": ["The field's k-mesh was a little too coarse. So HSE06's response is corrected by two thirds of the change that r²SCAN shows from that mesh to a converged one, since HSE06's electronic permittivity changed by about that share in our tests. Uncorrected, the mean electronic permittivity is 3.16."]}, "run_times": {"this_property": ["HSE06 single point (23 atoms, 9 k-points): 14 s on 16 vCPUs (AMD EPYC).", "HSE06 DFPT permittivity and Born charges with their ground state (23 atoms, 9 k-points): 5.8 min on 16 vCPUs (AMD EPYC).", "r²SCAN DFPT permittivity and Born charges with their ground state (23 atoms, 9 k-points): 59 s on 4 vCPUs (AMD EPYC).", "r²SCAN DFPT permittivity and Born charges with their ground state (23 atoms, 36 k-points, further k-points of its own for the field's response): 25 s on 16 vCPUs (AMD EPYC).", "Together these used 1.8 vCPU-hours."]}}